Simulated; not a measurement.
{"formula": "Hf2TeSe3", "space_group": "P-3m1", "property": "spin–orbit splittings at the band edges", "method": {"name": "r²SCAN with spin–orbit coupling", "program": "dft", "known_error": "In our tests on 11 semiconductors with no atom heavier than tellurium, r²SCAN's split-off energies were typically 5% under the measured ones (in Carrier and Wei, arXiv:cond-mat/0403409), while its gaps are usually too narrow, and its spin splittings have had only one test against measurement (Sakano et al., arXiv:1205.3005)."}, "notes": ["The bands, and so the gap, were made self-consistent with spin–orbit coupling, with no atom moved.", "The remaining notes are on the crystal's structure and ground state.", "With spin–orbit coupling a gap in r²SCAN+rVV10 is usually too narrow, so it needn't be nearer the real one than the gap without."], "caution": "The crystal's structure or ground state is in some doubt; see the notes after the results.", "values": {"r²SCAN_gap_without_the_coupling_eV": 0.24, "r²SCAN_gap_with_the_coupling_eV": 0.0}, "structure": {"cell": {"a": 7.606, "c": 6.437}, "sites": [["Hf", "1a", 0, 0, 0], ["Hf", "3e", 0.5, 0, 0], ["Te", "2d", "1/3", "2/3", 0.2861], ["Se", "6i", 0.1668, 0.8332, 0.7625]], "relaxed_in": "r²SCAN+rVV10", "starting_structure": "a calculated one from the Alexandria database"}, "ground_state": {"method": "r²SCAN+rVV10", "program": "dft", "energy_above_hull_meV_per_atom": 11, "magnetic_order": "none"}, "notes_on_the_results": {"notes": ["With the coupling any gap is under 0.05 eV in this functional, so there are no band edges to tell of.", "HSE06 with the coupling keeps a gap, of 0.27 eV.", "The remaining notes are on the crystal's structure and ground state.", "In r²SCAN+rVV10, a gap as narrow as this crystal's is often half the real one, or less."]}, "run_times": {"this_property": ["r²SCAN single point, 2 runs (12 atoms): 15 s (36 k-points) and 30 s (150 k-points) on 4 vCPUs (Intel Xeon).", "r²SCAN single point with band energies (12 atoms, 80 k-points, bands at 68 k-points): 9 s on 16 vCPUs (AMD EPYC).", "r²SCAN single point with band energies, 2 runs (12 atoms, 80 k-points): 25 s (bands at 11 k-points) and 28 s (bands at 13 k-points) on 4 vCPUs (Intel Xeon).", "r²SCAN+SOC single point with band energies (12 atoms, 60 k-points, with a search for the band edges over many further k-points): 16 s on 16 vCPUs (AMD EPYC).", "Together these used 13 vCPU-minutes."]}}